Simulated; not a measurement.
{"formula": "Sc3BiPO", "space_group": "P2_1/m", "property": "electric field gradients and quadrupole couplings", "method": {"name": "r²SCAN", "program": "dft", "known_error": "In our tests on 74 crystals, 83 quadrupole couplings of various elements lay typically 10% from the measured ones, and within 25% four times in five, though small ones can be far off."}, "notes": ["The gradients are for atoms at rest. Vzz is the tensor's principal value of largest size. A coupling is the size of eQVzz/h, for the isotope's tabulated quadrupole moment Q (Stone, IAEA, INDC(NDS)-0833, 2021, and for Bi arXiv:2503.19488). A site's number counts its element's sites in the structure's order. The gradients are calculated with harder PAW data than usual, which can change the gradients at elements other than Bi by about a tenth.", "Spin–orbit coupling is left out, which can move the gradients at and beside Bi. In our tests it moved some heavy elements' by next to nothing, and Bi's in Bi₂Se₃ by over half."], "caution": "Some of these results are doubtful; see the notes after them.", "structure": {"cell": {"a": 8.22, "b": 3.83, "c": 8.329, "beta": 102.91}, "sites": [["Sc", "2e", 0.0698, 0.25, 0.3531], ["Sc", "2e", 0.3419, 0.25, 0.9819], ["Sc", "2e", 0.6293, 0.25, 0.3428], ["Bi", "2e", 0.6779, 0.25, 0.7213], ["P", "2e", 0.1527, 0.25, 0.6717], ["O", "2e", 0.5909, 0.25, 0.0886]], "relaxed_in": "r²SCAN", "starting_structure": "a calculated one from the Alexandria database"}, "values": {"sites": {"Sc1": {"Vzz_1e21_V_per_m2": 3.0, "asymmetry": 0.05, "isotope": "45Sc", "quadrupole_coupling_size_MHz": 16.0, "highest_NQR_line_MHz": 3.42}, "Sc2": {"Vzz_1e21_V_per_m2": 4.32, "asymmetry": 0.42, "isotope": "45Sc", "quadrupole_coupling_size_MHz": 23.0, "highest_NQR_line_MHz": 4.84}, "Sc3": {"Vzz_1e21_V_per_m2": -2.94, "asymmetry": 0.16, "isotope": "45Sc", "quadrupole_coupling_size_MHz": 15.6, "highest_NQR_line_MHz": 3.34}, "Bi": {"Vzz_1e21_V_per_m2": 17.3, "asymmetry": 0.76, "Vzz_axis": "at 76° to its shortest bond (to Sc)", "isotope": "209Bi", "quadrupole_coupling_size_MHz": 176, "highest_NQR_line_MHz": 28.0}, "P": {"Vzz_1e21_V_per_m2": 0.87, "asymmetry": 0.65}, "O": {"Vzz_1e21_V_per_m2": 0.64, "asymmetry": 0.69, "isotope": "17O", "quadrupole_coupling_size_MHz": 0.397, "highest_NQR_line_MHz": 0.111}}}, "ground_state": {"method": "r²SCAN", "program": "dft", "energy_above_hull_meV_per_atom": 95, "magnetic_order": "none"}, "notes_on_the_results": {"notes": ["By Löwdin's projections, Bi's p orbital along the axis of Vzz holds 1.41 electrons, and the two across it 1.36 each on average. These counts move charge from anions to cations, so they compare only between sites with like neighbours, and to about 0.03 electron. In our tests an imbalance of under 0.2 electron followed the gradient poorly.", "At Sc1, Sc2, Sc3, P and O, a coarser mesh of k-points may change the gradient by up to a quarter, or by 0.04 × 10²¹ V/m² where it is small."]}, "run_times": {"this_property": ["r²SCAN single point with electric field gradients, 2 runs (12 atoms, 800 eV cutoff): 60 s (350 k-points) and 81 s (720 k-points) on 16 vCPUs (Intel Xeon).", "r²SCAN single point (12 atoms, 350 k-points): 24 s on 16 vCPUs (Intel Xeon).", "Together these used 44 vCPU-minutes."]}}